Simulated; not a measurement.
{"formula": "MnCoNiSi", "space_group": "F-43m", "property": "plasma frequency and Fermi velocity", "method": {"name": "r²SCAN", "program": "The DFT code and BoltzTraP2 26.3.1", "known_error": "In our tests on 28 metals, its plasma frequencies missed the measured ones by 13% in the median and were mostly too high, most of all in the magnets Fe and FeSn, at 1.7 and 2.6 times the measured."}, "notes": ["BoltzTraP2 interpolated the bands from 145 irreducible k-points. The sums over the Fermi surface are at 300 K, without spin–orbit coupling. The plasma frequency is Drude's, unscreened. All electrons are taken to have one mean free path λ, which isn't calculated. Correlations that make electrons heavier are left out.", "These are the figures of the magnetic order that is given, and can change much with that order.", "The remaining notes are on the crystal's structure and ground state.", "r²SCAN puts the magnetic metals Cr, Fe and Co too low in energy beside many of their compounds, so one that has been made can seem unstable, most of all where that element is among its competing phases.", "r²SCAN can give a metal moments that are too large, or that the real one lacks, and can choose the wrong order."], "caution": "The crystal's structure or ground state is in some doubt; see the notes after the results.", "structure": {"cell": {"a": 5.672}, "sites": [["Mn", "4a", 0, 0, 0], ["Co", "4c", 0.25, 0.25, 0.25], ["Ni", "4d", 0.75, 0.75, 0.75], ["Si", "4b", 0.5, 0.5, 0.5]], "relaxed_in": "r²SCAN", "starting_structure": "a calculated one from the Alexandria database"}, "values": {"plasma_frequency_eV": 6.05, "rms_fermi_velocity_1e5_m_per_s": 6.86, "resistivity_times_mean_free_path_1e-16_ohm_m2": 11.9, "spin_polarisation_of_current_percent": 96}, "ground_state": {"method": "r²SCAN", "program": "dft", "energy_above_hull_meV_per_atom": 43, "magnetic_order": "ferromagnetic"}, "notes_on_the_results": {"notes": ["The mean plasma frequency is 5.99 eV for the majority spin and 0.84 eV for the minority spin, which add in squares. In these sums the two spins have 0.16 and 0.18 states per eV and atom, with root-mean-square velocities of 9.96 and 1.31 × 10⁵ m/s. With one relaxation time, the current's spin polarisation is 96%, in favour of the majority spin.", "The remaining notes are on the crystal's structure and ground state.", "The crystal's relaxation moved far from the starting structure.", "The crystal's relaxation began in space group I-4m2 with 4 atoms in the primitive cell, and ended within 0.03 Å of the higher symmetry of space group F-43m."]}, "run_times": {"this_property": ["r²SCAN single point with band energies, 3 runs (4 atoms, 17×17×17 k-mesh, spin-polarised): from 30 s (bands at 72 k-points) to 78 s (bands at 320 k-points) on 4 vCPUs (Intel Xeon), summing to 2.4 min.", "BoltzTraP2, band interpolation and Boltzmann transport, 2 runs (4 atoms, 5 bands): 15 s (72 irreducible k-points) and 15 s (145 irreducible k-points) on 4 vCPUs (Intel Xeon).", "Together these used 11 vCPU-minutes."]}}